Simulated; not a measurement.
{"material": "amorphous SiO₂/largely crystalline HfO₂ with an oxide layer of 75% B and 25% Sm", "family": "dipole layers between amorphous silica and largely crystalline hafnia", "design": {"dopant": "Sm", "codopant": "B", "share": 75}, "added_cations_1e14_per_cm2": {"B": 5.44, "Sm": 1.81}, "method": "Learned potentials made this structure. NEP89 quenched the two films, and PET-MAD relaxed them, and then, with every mass set to 25 u, melted the middle of the stack at 5000 K, held it at 3200 K for 4.5 ps, cooled it to 1400 K in 9 ps and then to 100 K, and relaxed it. r²SCAN in our DFT code at 500 eV (PAW, Γ point, dipole correction) then relaxed it for up to 12 steps, towards 0.12 eV/Å. Atoms tagged 0 stayed where the potentials put them, and those tagged 2 moved as one body. The undoped stacks' and crystalline oxides' values were calculated beforehand in our DFT code, with the same PAW files. A threshold shift is the vacuum step of a blank, which is the same stack with a layer of HfO₂, less this stack's. The learned potential is poor for open 4f shells, so it melted Y in place of Sm, and only the DFT relaxation tells the two apart. There Sm is trivalent, with its 4f electrons held in the core, so their levels are left out of the gap.", "check_against_measurements": "This method missed its check: for six elements, differences between mean shifts were 0.32 V off, where 0.25 was allowed and predicting no change gives 0.44. That supports a large change's direction, and not its size. The other quantities are unchecked. No measured shift was compared for B. No measured shift was compared for Sm.", "limits": "There is no silicon channel, gate metal or fixed charge, and the layer was put at the interface by hand. The potentials have no explicit long-range electrostatics. PET-MAD's energies favour large dipoles more than r²SCAN's do, so it probably exaggerates differences between layers. The slab's free faces can set its gap. The melt's height is fixed by an assumed volume for each oxide, which the added thickness mostly repeats.", "note": "This is one small glass. Its step scatters from glass to glass by 0.6 to 1.2 V, depending on the layer, so only the mean of many is a prediction. A state's shares are as our DFT code divides it among the atoms, and another division would give other shares.", "caution": "Some of these results are doubtful; see the notes after them.", "zero_of_the_shifts": "The blank only adds HfO₂ to HfO₂, which should shift nothing, yet its vacuum step lies 0.26 ± 0.05 V from that of the stack with no layer, for an unknown cause. So the zero of these shifts is unsure by about that much, and those from the blank were mostly more negative than the measured ones. This layer's mean shift is negative from the blank and positive from the stack with no layer, so the calculation doesn't show which way it moves a threshold.", "threshold_shift_of_all_cells_V": {"mean": -0.208, "standard_error": 0.078, "cells": 127, "mean_from_the_stack_with_no_layer": 0.052}, "left_out_of_the_mean_because": "the gap was under 0.2 eV", "r2SCAN": {"vacuum_step_hafnia_less_silica_eV": 2.991, "slab_gap_eV": 0.066, "highest_filled_state_shares": {"Si": 0.0, "O": 0.95, "Hf": 0.05, "B": 0.0, "Sm": 0.0}, "lowest_empty_state_shares": {"Si": 0.49, "O": 0.51, "Hf": 0.0, "B": 0.0, "Sm": 0.0}, "threshold_shift_V": -4.787, "largest_force_left_eV_per_angstrom": 0.097, "dopants": {"B": {"effective_coordination_number": 2.92, "oxygen_bond_angstrom": 1.372, "share_of_its_oxygens_on_Si": 0.2, "share_of_its_oxygens_on_Hf": 0.53}, "Sm": {"effective_coordination_number": 7.29, "oxygen_bond_angstrom": 2.4, "share_of_its_oxygens_on_Si": 0.08, "share_of_its_oxygens_on_Hf": 0.75}}, "Si_O_Si_bridges": 46, "oxygens_on_one_Si": 3, "O_O_bonds": 0}, "structure_from_the_learned_potentials": {"cell_angstrom": [10.5, 10.5, 29.0], "elements": "Si O O Si O O Si O O O O O O O O O O O Si Si O Si O O O O Si Si O O Si O O Si Si O Si O Si Si O O O O Si Si O O O O O O O Si Si O O O Si Si Si O O Si O O O Si O O O Si O O O O Hf O O O O Hf O O O O Hf O O O O O O Hf O Hf O O Hf O O O O Hf Hf Hf Hf Hf O Hf Hf Hf Hf O Hf Hf Hf O Hf O O O O Hf O Hf O O O O O O O O O O Hf O O Hf O Hf O O O O B O O Sm O Sm B O B O O O O B B O B O", "tags": "00100110100011011001000010011011101100100111100001101101110010010111010111121121111211222212122221221222112121112122112211122111221212221122211211111111111111111111", "positions_angstrom": [[9.808, 4.388, 6.126], [6.827, 3.411, 7.92], [9.736, 6.483, 11.982], [0.954, 9.727, 6.573], [6.502, 7.398, 5.577], [4.942, 6.697, 9.953], [3.079, 4.552, 9.382], [2.878, 5.903, 8.482], [8.677, 7.552, 9.89], [0.759, 0.532, 5.588], [5.803, 4.938, 6.129], [9.678, 7.114, 7.581], [5.523, 6.006, 12.385], [4.557, 1.194, 11.551], [9.866, 4.404, 7.74], [3.043, 8.352, 9.334], [9.974, 1.278, 12.103], [4.779, 7.23, 7.414], [6.358, 0.833, 6.561], [8.875, 0.356, 11.32], [8.28, 4.0, 5.732], [10.03, 7.358, 6.018], [0.396, 3.266, 5.633], [7.738, 0.859, 7.46], [6.136, 3.298, 10.699], [0.888, 8.255, 5.892], [6.811, 3.658, 6.323], [9.718, 7.879, 11.114], [2.552, 9.948, 11.391], [4.859, 0.7, 7.277], [0.023, 4.195, 9.125], [3.185, 7.377, 11.775], [5.592, 3.634, 13.428], [3.263, 0.778, 7.712], [5.776, 3.042, 9.096], [3.409, 4.892, 10.937], [3.914, 7.117, 8.757], [10.159, 9.804, 7.595], [6.027, 1.627, 10.984], [6.037, 6.415, 6.772], [4.265, 3.652, 8.738], [0.044, 3.834, 12.47], [5.904, 1.418, 9.362], [1.547, 3.881, 9.321], [4.288, 6.23, 11.385], [0.844, 1.93, 6.438], [7.196, 6.24, 7.931], [6.655, 10.052, 5.58], [10.175, 5.834, 5.451], [1.942, 2.009, 11.46], [9.515, 4.493, 10.274], [2.39, 1.992, 7.001], [0.78, 8.108, 10.707], [3.06, 0.923, 10.933], [7.415, 8.677, 5.974], [9.136, 9.286, 11.722], [7.914, 4.618, 12.412], [3.103, 0.984, 9.312], [9.21, 0.554, 8.107], [8.287, 7.394, 8.349], [0.681, 2.312, 12.475], [6.299, 2.237, 5.716], [8.869, 8.301, 5.33], [2.371, 8.442, 10.832], [10.222, 1.77, 7.638], [9.245, 1.688, 14.984], [7.339, 0.891, 11.616], [6.499, 4.971, 13.192], [7.6, 8.695, 7.617], [9.121, 0.534, 9.715], [2.43, 9.941, 7.241], [9.419, 4.889, 11.923], [8.996, 6.594, 14.908], [6.18, 7.684, 19.18], [4.272, 5.452, 17.936], [6.22, 8.97, 23.659], [5.725, 3.988, 18.425], [3.894, 2.874, 18.783], [2.722, 8.972, 23.66], [9.64, 0.362, 19.98], [8.046, 9.342, 18.084], [0.01, 6.431, 16.186], [7.064, 0.905, 16.99], [4.467, 6.567, 21.656], [2.355, 3.861, 16.184], [3.533, 4.656, 14.236], [4.465, 2.569, 23.232], [9.718, 6.531, 23.617], [0.968, 9.291, 21.847], [2.718, 3.718, 23.67], [5.532, 10.213, 15.19], [6.216, 1.276, 23.603], [0.997, 5.691, 17.942], [2.719, 10.406, 22.127], [0.961, 1.321, 21.647], [6.22, 10.407, 22.13], [4.464, 1.316, 21.647], [0.518, 8.361, 16.688], [9.72, 10.411, 22.133], [9.72, 8.974, 23.665], [9.874, 5.26, 20.043], [4.47, 9.289, 21.841], [7.969, 1.32, 21.651], [4.47, 7.823, 23.237], [0.919, 1.061, 19.477], [7.836, 0.793, 19.001], [0.966, 2.569, 23.237], [4.519, 6.768, 19.546], [6.213, 3.718, 23.66], [1.042, 6.925, 19.636], [9.502, 4.376, 18.315], [2.579, 4.323, 18.27], [7.971, 7.823, 23.238], [5.912, 5.156, 20.021], [6.217, 5.158, 22.136], [2.717, 5.158, 22.143], [7.087, 9.468, 16.171], [1.612, 5.835, 15.074], [0.969, 7.825, 23.242], [9.717, 1.278, 23.608], [4.405, 0.199, 17.807], [2.791, 7.814, 19.429], [0.182, 10.458, 15.532], [9.719, 5.161, 22.144], [7.972, 6.569, 21.655], [4.735, 1.154, 16.202], [10.001, 8.126, 19.814], [7.552, 4.373, 17.75], [7.969, 4.043, 21.85], [7.973, 9.292, 21.845], [2.608, 5.274, 20.041], [2.719, 6.53, 23.613], [6.236, 10.434, 20.026], [2.714, 1.276, 23.598], [0.968, 4.044, 21.855], [6.222, 6.527, 23.608], [8.214, 7.614, 19.152], [2.666, 1.19, 15.675], [4.464, 4.04, 21.845], [7.967, 2.572, 23.237], [9.716, 3.72, 23.669], [4.612, 1.082, 19.544], [2.695, 0.347, 20.018], [0.965, 6.572, 21.659], [5.544, 3.0, 16.421], [9.957, 4.219, 16.317], [0.532, 9.698, 16.694], [9.091, 2.28, 18.023], [6.936, 5.438, 14.662], [0.571, 2.208, 16.343], [9.032, 6.463, 17.749], [7.746, 2.877, 16.153], [4.309, 3.579, 13.939], [6.971, 7.512, 15.797], [2.623, 1.854, 14.521], [3.829, 2.279, 14.013], [1.046, 2.887, 18.553], [0.856, 0.086, 17.704], [8.475, 9.901, 14.863], [2.471, 4.812, 15.18], [9.416, 0.332, 15.076], [6.368, 2.275, 19.255], [7.662, 6.564, 15.156], [1.37, 2.136, 13.953]]}, "structure_after_r2SCAN": {"cell_angstrom": [10.5, 10.5, 29.0], "elements": "Si O O Si O O Si O O O O O O O O O O O Si Si O Si O O O O Si Si O O Si O O Si Si O Si O Si Si O O O O Si Si O O O O O O O Si Si O O O Si Si Si O O Si O O O Si O O O Si O O O O Hf O O O O Hf O O O O Hf O O O O O O Hf O Hf O O Hf O O O O Hf Hf Hf Hf Hf O Hf Hf Hf Hf O Hf Hf Hf O Hf O O O O Hf O Hf O O O O O O O O O O Hf O O Hf O Hf O O O O B O O Sm O Sm B O B O O O O B B O B O", "tags": "00100110100011011001000010011011101100100111100001101101110010010111010111121121111211222212122221221222112121112122112211122111221212221122211211111111111111111111", "positions_angstrom": [[9.808, 4.388, 6.126], [6.827, 3.411, 7.92], [9.688, 6.456, 11.967], [0.954, 9.727, 6.573], [6.502, 7.398, 5.577], [4.93, 6.674, 9.951], [3.07, 4.551, 9.382], [2.878, 5.903, 8.482], [8.672, 7.55, 9.879], [0.759, 0.532, 5.588], [5.803, 4.938, 6.129], [9.678, 7.114, 7.581], [5.494, 5.946, 12.389], [4.527, 1.174, 11.51], [9.866, 4.404, 7.74], [3.035, 8.349, 9.325], [9.938, 1.285, 12.006], [4.779, 7.23, 7.414], [6.358, 0.833, 6.561], [8.838, 0.334, 11.313], [8.28, 4.0, 5.732], [10.03, 7.358, 6.018], [0.396, 3.266, 5.633], [7.738, 0.859, 7.46], [6.119, 3.289, 10.694], [0.888, 8.255, 5.892], [6.811, 3.658, 6.323], [9.702, 7.856, 11.129], [2.514, 9.942, 11.357], [4.859, 0.7, 7.277], [0.002, 4.174, 9.143], [3.18, 7.369, 11.754], [5.483, 3.518, 13.353], [3.263, 0.778, 7.712], [5.77, 3.043, 9.103], [3.39, 4.88, 10.93], [3.914, 7.117, 8.757], [10.159, 9.804, 7.595], [5.997, 1.619, 10.986], [6.037, 6.415, 6.772], [4.265, 3.652, 8.738], [0.002, 3.807, 12.452], [5.902, 1.42, 9.348], [1.54, 3.891, 9.276], [4.275, 6.209, 11.398], [0.844, 1.93, 6.438], [7.196, 6.24, 7.931], [6.655, 10.052, 5.58], [10.175, 5.834, 5.451], [1.891, 2.01, 11.401], [9.489, 4.487, 10.278], [2.39, 1.992, 7.001], [0.766, 8.068, 10.699], [3.02, 0.921, 10.93], [7.415, 8.677, 5.974], [9.118, 9.27, 11.702], [7.841, 4.564, 12.365], [3.098, 0.98, 9.299], [9.21, 0.554, 8.107], [8.287, 7.394, 8.349], [0.64, 2.286, 12.46], [6.299, 2.237, 5.716], [8.869, 8.301, 5.33], [2.353, 8.427, 10.83], [10.222, 1.77, 7.638], [9.072, 1.47, 14.832], [7.302, 0.869, 11.595], [6.414, 4.84, 13.191], [7.6, 8.695, 7.617], [9.07, 0.49, 9.694], [2.43, 9.941, 7.241], [9.36, 4.861, 11.953], [8.88, 6.447, 14.803], [5.931, 7.453, 19.155], [4.011, 5.257, 17.904], [5.936, 8.74, 23.638], [5.482, 3.798, 18.387], [3.646, 2.65, 18.702], [2.438, 8.743, 23.64], [9.355, 0.159, 19.932], [7.781, 9.132, 18.016], [-0.157, 6.235, 16.172], [6.784, 0.706, 16.898], [4.182, 6.338, 21.635], [2.176, 3.675, 16.135], [3.463, 4.53, 14.282], [4.181, 2.34, 23.212], [9.434, 6.302, 23.597], [0.684, 9.062, 21.826], [2.434, 3.488, 23.649], [5.305, 9.973, 15.122], [5.932, 1.047, 23.582], [0.748, 5.47, 17.918], [2.435, 10.177, 22.106], [0.677, 1.092, 21.627], [5.936, 10.178, 22.11], [4.18, 1.087, 21.626], [0.342, 8.161, 16.639], [9.436, 10.182, 22.112], [9.436, 8.745, 23.644], [9.579, 5.064, 19.996], [4.185, 9.06, 21.821], [7.685, 1.091, 21.63], [4.186, 7.594, 23.216], [0.641, 0.86, 19.476], [7.565, 0.573, 18.968], [0.682, 2.34, 23.217], [4.257, 6.558, 19.539], [5.929, 3.488, 23.639], [0.779, 6.711, 19.639], [9.286, 4.172, 18.28], [2.348, 4.124, 18.262], [7.687, 7.594, 23.217], [5.609, 4.918, 19.992], [5.933, 4.928, 22.116], [2.433, 4.929, 22.122], [6.88, 9.28, 16.101], [1.476, 5.673, 15.038], [0.685, 7.596, 23.222], [9.432, 1.049, 23.587], [4.197, -0.037, 17.799], [2.517, 7.593, 19.396], [-0.017, 10.233, 15.465], [9.434, 4.932, 22.123], [7.688, 6.34, 21.634], [4.616, 0.922, 16.23], [9.732, 7.915, 19.759], [7.323, 4.192, 17.754], [7.685, 3.814, 21.829], [7.689, 9.063, 21.824], [2.344, 5.054, 20.013], [2.435, 6.301, 23.593], [5.978, 10.236, 19.985], [2.43, 1.046, 23.577], [0.684, 3.815, 21.834], [5.938, 6.298, 23.587], [7.967, 7.386, 19.089], [2.554, 1.006, 15.605], [4.18, 3.811, 21.824], [7.683, 2.342, 23.216], [9.432, 3.491, 23.649], [4.339, 0.876, 19.536], [2.415, 0.152, 19.978], [0.68, 6.343, 21.639], [5.287, 2.852, 16.311], [9.724, 4.067, 16.247], [0.324, 9.496, 16.655], [8.85, 2.073, 17.932], [6.861, 5.215, 14.668], [0.383, 1.988, 16.317], [8.814, 6.276, 17.652], [7.534, 2.759, 16.036], [4.212, 3.447, 13.958], [6.822, 7.32, 15.713], [2.536, 1.724, 14.499], [3.708, 2.164, 13.933], [0.784, 2.699, 18.559], [0.603, -0.107, 17.664], [8.267, 9.702, 14.775], [2.337, 4.654, 15.179], [9.227, 0.12, 14.986], [6.106, 2.058, 19.162], [7.564, 6.398, 15.112], [1.282, 2.02, 13.904]]}, "notes_on_the_results": {"known_limit": "Where our DFT code holds a lanthanide's 4f shell in the core, it uses pslibrary's PAW files with an added f projector. That projector was set by agreement with VASP, so a repeat in VASP isn't wholly independent. "}, "run_times": ["melt and quench of 2 cells with the learned potential PET-MAD, 64 runs (164 atoms): 2,184 to 7,458 s each on 4 vCPUs (AMD EPYC, Intel Xeon).", "r²SCAN relaxation in our DFT code, 128 runs (164 atoms): 127 to 865 s each on 16 vCPUs (AMD EPYC, Intel Xeon).", "HSE06 single point in our DFT code, 4 runs (164 atoms): 640 to 742 s each on 16 vCPUs (AMD EPYC, Intel Xeon)."]}